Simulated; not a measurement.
{"formula": "Co3In4", "space_group": "R-3m", "property": "a calculation that gave no result", "of": {"calculation": "magnetocrystalline anisotropy", "settings": {"functional": "r2SCAN", "self-consistent": false}}, "method": {"name": "magnetocrystalline anisotropy, for the crystal as relaxed in r²SCAN", "program": "dft"}, "notes": ["The remaining notes are on the crystal's structure and ground state.", "r²SCAN puts the magnetic metals Cr, Fe and Co too low in energy beside many of their compounds, so one that has been made can seem unstable, most of all where that element is among its competing phases.", "r²SCAN can give a metal moments that are too large, or that the real one lacks, and can choose the wrong order."], "caution": "The crystal's structure or ground state is in some doubt; see the notes after the results.", "structure": {"cell": {"a": 4.408, "c": 21.361}, "sites": [["Co", "3a", 0, 0, 0], ["Co", "6c", 0, 0, 0.2528], ["In", "6c", 0, 0, 0.1274], ["In", "6c", 0, 0, 0.3774]], "relaxed_in": "r²SCAN", "starting_structure": "a guess, made by putting other elements into a known structure and scaling its cell"}, "ground_state": {"method": "r²SCAN", "program": "dft", "energy_above_hull_meV_per_atom": 146, "magnetic_order": "antiferromagnetic"}, "notes_on_the_results": {"notes": ["The anisotropy is not settled, since the spins' response to spin–orbit coupling comes out unstable. An unstable response may be the method's fault, or the calculated collinear order may be no minimum.", "The remaining notes are on the crystal's structure and ground state.", "In its magnetic order, a distortion strains the crystal by up to 0.6% and shifts atoms by up to 0.02 Å, which is averaged out in the structure that is given."]}, "run_times": {"this_calculation": ["r²SCAN single point with force-theorem magnetic anisotropy, stopped by an error, 3 runs (14 atoms, 150 k-points, spin-polarised): 70 s to 5.3 min each on 16 vCPUs, summing to 7.8 min."]}}